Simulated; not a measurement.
{"formula": "Ca3Au2Bi2", "space_group": "Cmmm", "property": "Bader charges", "method": {"name": "r²SCAN+rVV10, with Bader's analysis of the density", "program": "our DFT code", "known_error": "In our tests on over 100 crystals, our DFT code's and VASP's mean charges of an element differed by 0.01 e in the median, and by about 0.3 e at most, in perchlorates, where our DFT code's match a calculation with all the electrons."}, "notes": ["A Bader charge is not an oxidation state: in a salt it's usually smaller, and in an alloy it also counts how the atoms share the space.", "Our own script averages the atoms' charges, and gives any maximum of the density on a bond between two like atoms of a non-metal or metalloid to those atoms.", "Electrons between the atoms, as in an electride, count as an atom's unless the density has a maximum there.", "The values leave out spin–orbit coupling."], "values": {"mean_charges_e": {"Ca": 1.4, "Au": -0.98, "Bi": -1.12}, "mean_basin_volumes_Å3": {"Ca": 14.7, "Au": 27.5, "Bi": 42.8}}, "structure": {"cell": {"a": 4.47, "b": 22.611, "c": 3.651}, "sites": [["Ca", "2a", 0, 0, 0], ["Ca", "4i", 0, 0.1702, 0], ["Au", "4j", 0, 0.2856, 0.5], ["Bi", "4j", 0, 0.4166, 0.5]], "relaxed_in": "r²SCAN+rVV10", "starting_structure": "a calculated one from the Alexandria database"}, "ground_state": {"method": "r²SCAN+rVV10", "program": "our DFT code", "energy_above_hull_meV_per_atom": 31, "magnetic_order": "none"}, "run_times": {"this_property": ["Our DFT code, r²SCAN+rVV10 single point with Bader charges (7 atoms, 528 k-points): 30 s on 4 vCPUs (AMD EPYC)."]}}